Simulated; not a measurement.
{"formula": "Ba3Ag2Te4", "space_group": "C2/m", "property": "Seebeck coefficient against doping and temperature", "of": {"carriers": "electrons"}, "method": {"name": "Boltzmann equation at a constant relaxation time, on HSE06's bands with spin–orbit coupling, as our own script fitted them to its levels and r²SCAN's", "program": "The DFT code and BoltzTraP2 26.3.1", "known_error": "In our only tests with gaps over 1 eV in r²SCAN, on three oxides and TiCoSb, whose gaps reach 2.2 eV, it fell short of all 14 measured coefficients, typically by a third."}, "notes": ["BoltzTraP2 interpolated the bands from 228 k-points that symmetry leaves distinct, and misses further points near the edges by about 2 meV.", "Each mass is that of one parabolic band with as many electrons and the same conductivity or Seebeck coefficient.", "The values without an axis are for grains of all orientations side by side. In so low a symmetry the axes are the conductivity's principal ones, which are found anew at each doping and temperature.", "While one sign of carrier conducts, the coefficient depends on how the relaxation time changes with energy, and not on its length. The second set of values has scattering in proportion to the density of states, which in doped crystals missed measurements by more, nearly always falling short, and sometimes had the wrong sign.", "The highest power factor is sought among the dopings of 10¹⁷ to 10²¹ per cm³ that give the coefficient the carriers' own sign, and leave the Fermi level within 0.5 eV of the gap.", "Doping only moves the Fermi level in the static crystal's bands, which is crude at 10²¹ per cm³. Phonon drag and polarons are left out, and whether the crystal can be so doped or so heated isn't calculated.", "The remaining notes are on the crystal's structure and ground state.", "r²SCAN+rVV10 puts Cu's and Ag's filled d levels too high, so such a compound's gap is typically 0.6 to 1.1 eV too narrow, and can close.", "With spin–orbit coupling a gap in r²SCAN+rVV10 is usually too narrow, so it needn't be nearer the real one than the gap without."], "caution": "Some of these results are doubtful; see the notes after them.", "values": {"net_doping_per_cm3": [1e+18, 1e+19, 1e+20, 1e+21], "seebeck_coefficient_microvolt_per_K": {"300 K": [-451, -259, -105, -24], "600 K": [-550, -353, -170, -49], "900 K": [-603, -406, -215, -74]}, "seebeck_coefficient_with_scattering_by_density_of_states_microvolt_per_K": {"300 K": [-385, -196, -63, 10], "600 K": [-489, -294, -126, 8], "900 K": [-546, -349, -165, -4]}, "seebeck_coefficient_by_axis_microvolt_per_K": {"best conducting": {"300 K": [-450, -258, -103, -28], "600 K": [-547, -351, -167, -51], "900 K": [-602, -404, -214, -73]}, "second": {"300 K": [-470, -278, -123, -8], "600 K": [-569, -372, -183, -28], "900 K": [-612, -414, -218, -55]}, "third": {"300 K": [-416, -221, -52, -69], "600 K": [-496, -299, -121, -120], "900 K": [-574, -378, -205, -156]}}, "conductivity_over_relaxation_time_1e18_per_ohm_m_s": {"300 K": [0.053, 0.53, 4.9, 35], "600 K": [0.049, 0.49, 4.6, 34], "900 K": [0.045, 0.45, 4.3, 32]}, "conductivity_over_relaxation_time_by_axis_1e18_per_ohm_m_s": {"best conducting": {"300 K": [0.11, 1.1, 9.9, 71], "600 K": [0.098, 0.98, 9.2, 68], "900 K": [0.09, 0.89, 8.6, 64]}, "second": {"300 K": [0.036, 0.36, 4.0, 28], "600 K": [0.039, 0.39, 4.0, 27], "900 K": [0.038, 0.38, 3.8, 26]}, "third": {"300 K": [0.016, 0.15, 0.88, 5.2], "600 K": [0.0097, 0.094, 0.68, 5.8], "900 K": [0.0073, 0.071, 0.6, 6.2]}}, "undoped_seebeck_coefficient_microvolt_per_K": {"900 K": -217}, "undoped_seebeck_coefficient_with_scattering_by_density_of_states_microvolt_per_K": {"900 K": -350}, "undoped_seebeck_coefficient_by_axis_microvolt_per_K": {"best conducting": {"900 K": -519}, "second": {"900 K": -112}, "third": {"900 K": 698}}, "undoped_conductivity_over_relaxation_time_1e18_per_ohm_m_s": {"900 K": 7.7e-05}, "undoped_conductivity_over_relaxation_time_by_axis_1e18_per_ohm_m_s": {"best conducting": {"900 K": 0.00013}, "second": {"900 K": 7.1e-05}, "third": {"900 K": 3.4e-05}}, "undoped_carriers_of_each_sign_per_cm3": {"900 K": 1000000000000000.0}, "fermi_level_above_the_conduction_band_bottom_eV": {"300 K": [-0.07, 0.0, 0.1, 0.41], "600 K": [-0.2, -0.08, 0.07, 0.4], "900 K": [-0.35, -0.17, 0.03, 0.37]}, "conductivity_mass_in_electron_masses": {"300 K": [0.53, 0.53, 0.57, 0.81], "600 K": [0.58, 0.58, 0.61, 0.83], "900 K": [0.63, 0.63, 0.65, 0.89]}, "seebeck_mass_in_electron_masses": {"300 K": [0.72, 0.73, 0.82, 0.81], "600 K": [0.77, 0.78, 0.79, 0.82], "900 K": [0.78, 0.78, 0.78, 0.84]}, "highest_power_factor_over_relaxation_time_1e10_W_per_m_K2_s": {"300 K": 5.5, "600 K": 14, "900 K": 22}, "doping_at_that_power_factor_per_cm3": {"300 K": 8e+19, "600 K": 1e+20, "900 K": 2e+20}, "seebeck_coefficient_at_that_power_factor_microvolt_per_K": {"300 K": -115, "600 K": -150, "900 K": -154}, "gap_of_these_bands_eV": 1.78}, "structure": {"cell": {"a": 15.866, "b": 4.638, "c": 10.136, "beta": 123.75}, "sites": [["Ag", "4i", 0.3076, 0, 0.6138], ["Ba", "2a", 0, 0, 0], ["Ba", "4i", 0.3663, 0, 0.2836], ["Te", "4i", 0.0848, 0, 0.4021], ["Te", "4i", 0.3202, 0, 0.9065]], "relaxed_in": "r²SCAN+rVV10", "starting_structure": "a calculated one from the Alexandria database"}, "ground_state": {"method": "r²SCAN+rVV10", "program": "dft", "energy_above_hull_meV_per_atom": 32, "magnetic_order": "none"}, "notes_on_the_results": {"notes": ["The bands are r²SCAN's, corrected by a fit to HSE06's own levels at 37 k-points. Near the edges the fit misses a point that is left out of it by about 6 meV, on average.", "The bands have a gap of 1.78 eV, against a gap of 1.47 eV in r²SCAN with spin–orbit coupling.", "Within 0.3 eV of their bottom, the conduction bands have minima at the zone-boundary point k = (1, 0, 0) (one valley) and at Γ (one valley, 0.28 eV higher). Here k is in the reciprocal axes of the conventional cell. Valleys with a barrier of under 15 meV between them count as one.", "The undoped values hang on the gap, and the coefficient above all on the assumption that electrons and holes have the same relaxation time. At 900 K they hold only for a perfect crystal, since a real one's defects can outnumber so few carriers. At 900 K the coefficient can be tens of μV/K off, since the sums count no state over 18 kT from the Fermi level. At 300 and 600 K the gap is too wide for the sums to give them."]}, "run_times": {"this_property": ["r²SCAN single point, 2 runs (9 atoms): 12 s (36 k-points) and 19 s (135 k-points) on 4 vCPUs (AMD EPYC).", "r²SCAN single point with band energies (9 atoms, 36 k-points, bands at 86 k-points): 11 s on 16 vCPUs (AMD EPYC).", "r²SCAN single point with band energies (9 atoms, 36 k-points, bands at 27 k-points): 18 s on 4 vCPUs (AMD EPYC).", "r²SCAN+SOC single point with band energies, 6 runs (9 atoms, 36 k-points): from 8 s (bands at 7 k-points) to 54 s (bands at 61 k-points) on 16 vCPUs, summing to 2.4 min.", "Gaussian-process model of a hybrid's correction to the bands, 3 runs: 1 to 2 s each on 4 vCPUs (AMD EPYC), summing to 4 s.", "HSE06+SOC single point with band energies, 2 runs (9 atoms, 16 k-points, light settings): 2.3 min (bands at 12 k-points) and 3.6 min (bands at 18 k-points) on 16 vCPUs (Intel Xeon).", "BoltzTraP2, band interpolation and Boltzmann transport (9 atoms, 9 bands, 228 irreducible k-points): 5 s on 4 vCPUs (AMD EPYC).", "BoltzTraP2, band interpolation and search for valleys (9 atoms, 9 bands, 228 irreducible k-points): 3 s on 4 vCPUs (AMD EPYC).", "Together these used 2.3 vCPU-hours."]}}